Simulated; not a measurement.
{"formula": "Na3CeSc2S6", "space_group": "C2/m", "property": "band gap", "method": {"name": "HSE06, without phonons or spin–orbit coupling", "program": "dft", "known_error": "We have no test on such magnets, and in our tests on 44 magnetic insulators of 3d metals HSE06 missed the measured gap by 0.7 eV on average."}, "notes": ["Coordinates of k are in the reciprocal axes of the conventional cell.", "The remaining notes are on the crystal's structure and ground state.", "r²SCAN leaves the 4f electron of trivalent Ce at the Fermi level, which can make an insulator a metal. A partly filled 4f shell has several states in r²SCAN, and a calculation can end in one that is up to 0.1 eV per atom above the lowest.", "r²SCAN can choose the wrong magnetic order, or give one to a crystal that really has none."], "caution": "The crystal's structure or ground state is in some doubt; see the notes after the results.", "structure": {"cell": {"a": 6.757, "b": 11.711, "c": 6.971, "beta": 109.01}, "sites": [["Na", "2a", 0, 0, 0], ["Na", "4g", 0, 0.3359, 0], ["Ce", "2d", 0, 0.5, 0.5], ["Sc", "4h", 0, 0.1674, 0.5], ["S", "4i", 0.2191, 0, 0.7233], ["S", "8j", 0.2523, 0.3222, 0.7219]], "relaxed_in": "r²SCAN", "starting_structure": "a calculated one from the Alexandria database"}, "values": {"band_gap_eV": 2.59, "gap_type": "direct", "valence_top_at": "zone-boundary point k = (0, 1, 0)", "conduction_bottom_at": "zone-boundary point k = (0, 1, 0)", "least_direct_gap_eV": 2.59}, "ground_state": {"method": "r²SCAN", "program": "dft", "energy_above_hull_meV_per_atom": 24, "band_gap_eV": 0.41, "magnetic_order": "ferromagnetic", "kind_of_order_is_decided_in_this_method": false}, "notes_on_the_results": {"notes": ["Both edges belong to the majority spin.", "The remaining notes are on the crystal's structure and ground state.", "The magnetic order is undecided, since the lowest states are too close to rank with confidence."]}, "run_times": {"this_property": ["HSE06 single point with band energies (12 atoms, 3×3×3 k-mesh, bands at 5 k-points, spin-polarised): 3.2 min on 16 vCPUs (Intel Xeon)."]}}